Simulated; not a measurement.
{"formula": "PtGe", "space_group": "Pnma", "property": "plasma frequency and Fermi velocity", "method": {"name": "r²SCAN", "program": "The DFT code and BoltzTraP2 26.3.1", "known_error": "In our tests on 28 metals, its plasma frequencies missed the measured ones by 13% in the median and were mostly too high, most of all in the magnets Fe and FeSn, at 1.7 and 2.6 times the measured."}, "notes": ["BoltzTraP2 interpolated the bands from 684 irreducible k-points. The sums over the Fermi surface are at 300 K, without spin–orbit coupling. The plasma frequency is Drude's, unscreened. All electrons are taken to have one mean free path λ, which isn't calculated. Correlations that make electrons heavier are left out."], "values": {"plasma_frequency_eV": 4.51, "rms_fermi_velocity_1e5_m_per_s": 7.34, "resistivity_times_mean_free_path_1e-16_ohm_m2": 18.6, "lowest_plasma_frequency_eV": 4.23, "highest_plasma_frequency_eV": 4.9, "resistivity_times_mean_free_path_along_best_axis_1e-16_ohm_m2": 16.5, "resistivity_times_mean_free_path_along_worst_axis_1e-16_ohm_m2": 21.0}, "structure": {"cell": {"a": 5.768, "b": 3.715, "c": 6.128}, "sites": [["Pt", "4c", 0.0031, 0.25, 0.1933], ["Ge", "4c", 0.3133, 0.25, 0.9128]], "relaxed_in": "r²SCAN", "starting_structure": "a measured one from the Crystallography Open Database"}, "ground_state": {"method": "r²SCAN", "program": "dft", "energy_above_hull_meV_per_atom": 0, "magnetic_order": "none"}, "notes_on_the_results": {"notes": ["The plasma frequency is 4.90 eV along b, 4.36 along a and 4.23 along c, with a root mean square of 4.51.", "The resistivity times λ is 16.5 × 10⁻¹⁶ Ω m² along b, 19.0 along a and 21.0 along c, with a harmonic mean of 18.6."]}, "run_times": {"this_property": ["r²SCAN single point with band energies (8 atoms, 350 k-points, bands at 105 k-points): 14 s on 4 vCPUs (AMD EPYC).", "r²SCAN single point with band energies, 4 runs (8 atoms, 350 k-points): from 17 s (bands at 271 k-points) to 25 s (bands at 684 k-points) on 16 vCPUs (Intel Xeon), summing to 78 s.", "BoltzTraP2, band interpolation and Boltzmann transport, 3 runs (8 atoms, 4 bands): from 7 s (105 irreducible k-points) to 8 s (271 irreducible k-points) on 4 vCPUs (AMD EPYC), summing to 22 s.", "Together these used 23 vCPU-minutes."]}}